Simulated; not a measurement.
{"formula": "FeF2", "space_group": "P4_2/mnm", "property": "the elastic constants, and the bulk, shear and Young's moduli", "method": {"name": "small strains, starting from the crystal as relaxed in BLYP", "program": "our DFT code", "run_in": "BLYP", "as_run": ["Our DFT code strained the relaxed crystal, in BLYP."], "in_general": "The cell is strained slightly along each independent direction, its atoms are relaxed, and the elastic constants are read from the stresses, in the ground state's own method and magnetic order. The moduli are Hill's means for a dense polycrystal at 0 K. They say how a perfect crystal gives at first, and nothing of when it yields or breaks. Our DFT code, VASP or ABINIT gives the forces and stresses, and our own scripts fit the constants to them. Outside our DFT code they also relax the atoms, and they correct VASP's stress for its cutoff."}, "notes": ["Our DFT code strained the relaxed crystal, in BLYP."], "values": {"bulk_modulus_in_GPa": 91, "shear_modulus_in_GPa": 32, "Young's_modulus_in_GPa": 85}, "structure": {"cell": {"a": 4.774, "c": 3.378}, "sites": [["Fe", "2a", 0, 0, 0], ["F", "4f", 0.2971, 0.2971, 0]], "relaxed_in": "BLYP", "starting_structure": "a measured one from the Crystallography Open Database"}, "notes_on_the_results": {"notes": ["Elastic constants in GPa (atoms relaxed under strains of about 1%, x along a and y in the plane of a and b): C₁₁ = 111, C₁₂ = 80.3, C₁₃ = 73.4, C₃₃ = 143, C₄₄ = 31.8, C₆₆ = 66.1.", "A polycrystal, by Hill's mean: bulk modulus 90.5 GPa, shear modulus 31.6 GPa, Young's modulus 85.0 GPa, Poisson's ratio 0.34."]}, "run_times": {"this_calculation": ["Our DFT code, BLYP relaxation in a fixed cell for the elastic constants, 5 runs (6 atoms, 3,920 k-points, spin-polarised): from 14 s (1 step) to 2.4 min (3 steps) on 16 vCPUs (AMD EPYC), summing to 6.3 min."]}}